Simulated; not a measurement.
{"formula": "ZnFeSnO4", "space_group": "Imma", "property": "relaxed structure and formation energy", "method": {"name": "r²SCAN+U (U = 2.5 eV on Fe)", "program": "dft", "known_error": "On oxides and halides with a U in our tests, it missed measured formation enthalpies by 0.03 eV per atom and volumes by 1% on average. Its competing phases and elements may have used any of our builds. Put on one zero, their energies agreed within 0.13 meV per atom in nine of ten, but about one magnetic run in fifty ended in another state."}, "notes": ["The values with spin–orbit coupling rest on a further run, with no atom moved and the spins started along c. All the others leave it out.", "The hull is built from a list of measured and predicted phases of these elements, in the same method. Most of those were relaxed by a learned potential and then loosely by DFT, which in a few left the potential's cell as it was.", "The energies of the metals with a U, and of O₂, F₂ and Cl₂, each have a shift that is fitted to measured formation enthalpies.", "A label such as O1 counts that element's sites, in the structure's order.", "The formation energy is relative to hcp Zn, Fe's fitted energy, grey Sn and O₂'s fitted energy.", "Our list of phases has no other structure of this formula, so none was compared.", "Its gap is called direct or indirect in the zone of the magnetic cell, which is twice as large as the crystal's primitive cell and folds its bands.", "In our tests on oxides, the gap in r²SCAN with a U missed measured ones by 0.5 eV on average, and was about as often too wide as too narrow.", "r²SCAN+U can choose the wrong magnetic order, or give one to a crystal that really has none."], "caution": "Some of these results are doubtful; see the notes after them.", "structure": {"cell": {"a": 5.964, "b": 6.271, "c": 8.805}, "sites": [["Zn", "4e", 0, 0.25, 0.6419], ["Fe", "4c", 0.25, 0.25, 0.25], ["Sn", "4a", 0, 0, 0], ["O", "8h", 0, 0.0118, 0.232], ["O", "8i", 0.2343, 0.25, 0.0005]], "relaxed_in": "r²SCAN+U (U = 2.5 eV on Fe)", "before_relaxation": {"source": "a calculated one from the Alexandria database", "space_group": "Imma", "cell": {"a": 6.082, "b": 6.354, "c": 8.888}, "sites": [["Zn", "4e", 0, 0.25, 0.642], ["Fe", "4c", 0.25, 0.25, 0.25], ["Sn", "4a", 0, 0, 0], ["O", "8h", 0, 0.0137, 0.2329], ["O", "8i", 0.2341, 0.25, 0.001]]}}, "values": {"formation_energy_eV_per_atom": -1.743, "energy_above_hull_meV_per_atom": 1, "band_gap_eV": 0.46, "gap_is_direct": false, "least_direct_gap_eV": 0.47, "density_g_per_cm3": 6.13, "volume_Å3_per_atom": 11.76, "magnetic_order": "antiferromagnetic", "kind_of_order_is_decided_in_this_method": true, "net_moment_μB_per_formula_unit": 0.0, "formation_energy_with_spin_orbit_eV_per_atom": -1.739, "band_gap_with_spin_orbit_eV": 0.46, "dimensions_of_bonding": 3, "is_polar": false, "nearest_neighbours_Å": {"Zn–O": 1.98, "Sn–O": 2.04, "Fe–O": 2.12}, "neighbours": {"Zn": "4 O (2 at 1.98 and 2 at 2.02 Å) [ZnO₄ tetrahedron, angles 103 to 112°]", "Fe": "6 O (4 at 2.12 and 2 at 2.20 Å) [FeO₆ octahedron, angles 84 to 96°]", "Sn": "6 O (2 at 2.04 and 4 at 2.10 Å) [SnO₆ octahedron, angles 83 to 97°]", "O1": "1 Zn at 1.98 Å, 1 Sn at 2.04 Å and 2 Fe at 2.12 Å", "O2": "1 Zn at 2.02 Å, 2 Sn at 2.10 Å and 1 Fe at 2.20 Å"}, "shortest_distances_of_other_pairs_Å": {"Fe–Fe": 2.98, "Fe–Sn": 3.09, "Sn–Sn": 3.14, "Zn–Sn": 3.52, "Zn–Zn": 3.54, "Zn–Fe": 3.6}, "lowest_mixture_of_other_formulas": [{"formula": "SnO2", "space_group": "P4_2/mnm", "share_of_atoms": 0.429, "formation_energy_eV_per_atom": -1.968, "structure_is_from": "the Materials Project"}, {"formula": "ZnO", "space_group": "P6_3mc", "share_of_atoms": 0.286, "formation_energy_eV_per_atom": -1.71, "structure_is_from": "the Materials Project"}, {"formula": "Fe3O4", "space_group": "Imma", "share_of_atoms": 0.25, "formation_energy_eV_per_atom": -1.65, "structure_is_from": "the Materials Project"}, {"formula": "Fe", "share_of_atoms": 0.036}], "energy_above_that_mixture_meV_per_atom": 1}, "notes_on_the_results": {"notes": ["A learned potential took the relaxation's first steps, and DFT finished it. Its relaxation looked for no distortion of lower symmetry, except any that an order of spins or orbitals brings. A separate calculation of its harmonic phonons, in the same method, gave an imaginary mode. That may mean that the crystal would distort at 0 K, but in a metal or a magnet it can also be only an error of that calculation. These values are for the structure as given.", "Through its 4 O, Zn shares corners with 6 Fe and 6 Sn. Through its 6 O, Fe shares edges with 2 Fe and 4 Sn, and corners with 6 Zn. Through its 6 O, Sn shares edges with 4 Fe and 2 Sn, and corners with 6 Zn.", "The lowest calculated mixture of competing phases rests on the fitted energy of Fe, with which that metal's compounds are usually off by 0.1 eV for each of its atoms, and seldom by over 0.3. Alloys and other metal-rich compounds of Fe are left out in r²SCAN+U, and one of them might lower the mixture.", "Occupations of the d shells' natural orbitals, out of 1 for each spin, with U = 2.5 eV on Fe: Fe, majority 1.00 × 3, 0.99 × 2 and minority 0.98, 0.13, 0.10, 0.04, 0.02.", "The electrons with a U may settle in several states, and this is the lowest that a search found in this cell."]}, "run_times": {"relaxation_and_ground_state": ["The learned potential PET-OMat, first guess at the structure, which DFT may not use (14 atoms): 12 s on 4 vCPUs (AMD EPYC).", "r²SCAN+U single point, 13 runs: from 9 s (14 atoms, 72 k-points, light settings) to 24 s (28 atoms, 36 k-points, spin-polarised, light settings) on 4 vCPUs (AMD EPYC), summing to 3.8 min.", "r²SCAN+U single point, 7 runs (spin-polarised): from 13 s (14 atoms, 360 k-points) to 22 s (28 atoms, 144 k-points) on 16 vCPUs (AMD EPYC), summing to 1.9 min.", "r²SCAN+U search for the lowest filling of the orbitals, 2 runs (spin-polarised, light settings): 23 s (28 atoms, 8 k-points) and 88 s (14 atoms, 16 k-points) on 4 vCPUs (AMD EPYC).", "r²SCAN+U relaxation, 2 runs (spin-polarised): 13 s (14 atoms, 5×5×5 k-mesh, 6 steps) and 36 s (28 atoms, 144 k-points, 5 steps) on 16 vCPUs (AMD EPYC).", "r²SCAN+U single point with band energies, 3 runs (28 atoms, spin-polarised): from 14 s (36 k-points, bands at 14 k-points) to 43 s (144 k-points, bands at 102 k-points) on 16 vCPUs (AMD EPYC), summing to 77 s.", "r²SCAN+U+SOC single point with band energies (28 atoms, 36 k-points, bands at 14 k-points): 3.5 min on 16 vCPUs (AMD EPYC).", "Together these used 2.4 vCPU-hours."]}}